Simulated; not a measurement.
{"formula": "SrScGa2Al2", "space_group": "P-3m1", "property": "optical response and colour of a metal", "method": {"name": "r²SCAN", "program": "dft", "known_error": "In our tests on 21 metals, its reflectance near 633 nm missed the measured one by 4 percentage points in the median, but by 19 to 28 in copper, TiN and AuAl₂, and in an earlier test by 38 in VN."}, "notes": ["The spectrum is that of independent particles, without local fields or spin–orbit coupling. The free electrons' damping isn't calculated, but taken as 0.1 eV. The transitions between bands are smeared by 0.1 eV, and their lifetimes, which would smooth peaks and dips, are left out.", "A reflectance is a flat surface's at normal incidence, and the colour is that of its mirror reflection in daylight. They and ε are means over polarisations. The film is free-standing and has that mean ε, and the sunlight is AM1.5G. The sphere is far smaller than the wavelength, and a value for a range is a mean over photon energy. The dip is the lowest clear local minimum from 390 to 750 nm, and its place is only rough.", "The lowest plasmon is taken as the first energy at which ε₁ rises through zero with an ε₂ under 2, or under 5 if that zero is sharp. The strongest peak of energy loss can lie far higher. Over 8 eV ε₁ often grazes zero, so the plasmon can be many eV wide, and another zero could have counted. Its energy hasn't been tested against measurement."], "values": {"unscreened_plasma_energy_of_free_electrons_eV": 3.92, "least_unscreened_plasma_energy_over_polarisations_eV": 3.85, "polarisation_of_plasmon_and_onset": "none, as they are those of the mean ε", "lowest_plasmon_eV": 13.3, "interband_onset_eV": null, "reflectance_percent": {"450 nm": 49, "550 nm": 48, "633 nm": 52, "650 nm": 52}, "permittivity_at_633_nm": {"ε1": 0.9, "ε2": 19}, "dip_in_reflectance": {"wavelength_nm": 410, "reflectance_percent": 45}, "interband_ε2": {"0.5 eV": 66, "0.75 eV": 34, "1 eV": 26, "1.25 eV": 22, "1.5 eV": 15, "2 eV": 19, "3 eV": 13, "5 eV": 5.9}, "colour_CIELAB": {"L*": 76, "a*": 2, "b*": 1, "C*": 2}, "sunlight_absorbed_by_an_opaque_piece_percent": 44, "daylight_through_a_10_nm_film_percent": 27, "width_of_hyperbolic_range_eV": 0.0, "absorption_of_a_small_sphere_in_water_um2_per_um3": {"400 to 700 nm": 17, "700 to 1350 nm": 6.7}, "mean_interband_ε2_from_800_to_2500_nm": 30}, "structure": {"cell": {"a": 4.379, "c": 7.879}, "sites": [["Sr", "1a", 0, 0, 0], ["Sc", "1b", 0, 0, 0.5], ["Ga", "2d", "1/3", "2/3", 0.2921], ["Al", "2d", "1/3", "2/3", 0.6978]], "relaxed_in": "r²SCAN", "starting_structure": "a calculated one from the Alexandria database"}, "ground_state": {"method": "r²SCAN", "program": "dft", "energy_above_hull_meV_per_atom": 101, "magnetic_order": "none"}, "notes_on_the_results": {"notes": ["The mean ε₁ first rises through zero at 1.53 eV, but with an ε₂ of 15 that is too damped to count as a plasmon. The lowest zero that is sharp, or has little loss, is the plasmon at 13.30 eV.", "The mean ε₂ of the transitions between bands is already over 1 at 0.3 eV, the lowest energy that is looked at, so no onset is given. A clear window, in which it stays under 1 just above the plasmon, is looked for only where the plasmon lies under 5 eV.", "At 633 nm, by axis, ε is 2.3 + 24i across c and −2.0 + 9.2i along c. Depending on the polarisation, it reflects 55% across c and 46% along c, a contrast of 9 points.", "The absorption of a small sphere of it in water has no strong, clear peak between 0.5 and 5 eV, but rises to 84 μm² per μm³ by 5 eV. The sphere's plasmon needs ε₁ near −3.5 and a small ε₂.", "From 1.42 eV to 2.02 eV, ε₁ is negative for one polarisation and positive for another, and that is the widest of several such stretches. But to count as hyperbolic it has to be larger in size than ε₂ in both, and no such range is 0.05 eV wide. Within that stretch it comes nearest at 1.60 eV, where ε is 7.7 + 18i across c and −9.4 + 13i along c."]}, "run_times": {"this_property": ["r²SCAN single point with independent-particle optics (6 atoms, 576 k-points, 76 bands, k·p interpolation between the k-points): 29 s on 4 vCPUs (AMD EPYC)."]}}